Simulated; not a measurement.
{"formula": "Pb6B10O21", "space_group": "P-1", "property": "band gap under pressure", "method": {"name": "r²SCAN, from cells of slightly less and more volume with the shape and atoms relaxed, at 0 K", "program": "dft", "known_error": "In our tests of r²SCAN on nine mostly stiff crystals without moments, the gap's dE/d ln V was on average 1.0 eV from the measured one and its dE/dP 7 meV per GPa, though a soft crystal's error per GPa can be many times that."}, "notes": ["The slopes leave out spin–orbit coupling, which can change them.", "The remaining notes are on the crystal's structure and ground state.", "The gap in r²SCAN is typically 20 to 30% too narrow, by our tests.", "With spin–orbit coupling a gap in r²SCAN is usually too narrow, so it needn't be nearer the real one than the gap without."], "caution": "Some of these results are doubtful; see the notes after them.", "values": {"gap_slope_with_pressure_meV_per_GPa": 33.8, "gap_slope_with_log_volume_eV": -1.15, "least_direct_gap_slope_with_log_volume_eV": -0.29, "hydrostatic_bulk_modulus_GPa": 34.0}, "structure": {"cell": {"a": 6.848, "b": 7.007, "c": 11.185, "alpha": 82.92, "beta": 78.3, "gamma": 61.16}, "sites": [["Pb", "2i", 0.0344, 0.7608, 0.5898], ["Pb", "2i", 0.241, 0.2638, 0.064], ["Pb", "2i", 0.3438, 0.1433, 0.6986], ["B", "2i", 0.1674, 0.5344, 0.2979], ["B", "2i", 0.2179, 0.869, 0.9451], ["B", "2i", 0.2768, 0.8255, 0.2415], ["B", "2i", 0.4444, 0.5672, 0.796], ["B", "2i", 0.4727, 0.3291, 0.4272], ["O", "1a", 0, 0, 0], ["O", "2i", 0.0312, 0.4816, 0.7112], ["O", "2i", 0.1135, 0.7674, 0.2938], ["O", "2i", 0.2328, 0.0375, 0.2379], ["O", "2i", 0.2455, 0.4286, 0.4179], ["O", "2i", 0.2604, 0.6828, 0.8919], ["O", "2i", 0.3519, 0.4227, 0.2002], ["O", "2i", 0.3717, 0.6641, 0.6739], ["O", "2i", 0.3737, 0.9359, 0.9455], ["O", "2i", 0.4475, 0.7778, 0.471], ["O", "2i", 0.4989, 0.6697, 0.2001]], "relaxed_in": "r²SCAN", "starting_structure": "a measured one from the Crystallography Open Database"}, "ground_state": {"method": "r²SCAN", "program": "dft", "energy_above_hull_meV_per_atom": 1, "band_gap_eV": 3.62, "band_gap_with_spin_orbit_eV": 3.4, "magnetic_order": "none"}, "notes_on_the_results": {"notes": ["With 2% less and more volume (steps of 0.02 in ln V), and the shape and atoms relaxed, the pressure changes by +0.75 and −0.61 GPa, which is a bulk modulus of 34.0 GPa. Each 1% of volume changes a by 0.19%, b by 0.13% and c by 0.64%, and the angles too.", "The r²SCAN gap changes by +25 meV when squeezed and by −21 meV when stretched, so dE/d ln V is −1.15 eV and dE/dP is 33.8 meV per GPa.", "The least direct gap changes by +7 meV when squeezed and by −5 meV when stretched, so its dE/d ln V is −0.29 eV and its dE/dP is 8.6 meV per GPa.", "A slope of under 1 eV in the volume is within the method's error, so even its sign is unsure."]}, "run_times": {"this_property": ["r²SCAN relaxation in a fixed cell, 11 runs (37 atoms, 108 k-points): from 49 s (6 steps) to 1.8 min (7 steps) on 16 vCPUs (AMD EPYC), summing to 15 min.", "r²SCAN single point with band energies, 3 runs (37 atoms, 24 k-points, bands at 45 k-points): 9 to 17 s each on 16 vCPUs (AMD EPYC), summing to 39 s.", "Together these used 4.1 vCPU-hours."]}}